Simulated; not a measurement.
{"formula": "YSc2SnC", "space_group": "P4/mmm", "property": "relaxed structure and formation energy", "method": {"name": "r²SCAN", "program": "dft", "known_error": "On alloys and other crystals with few anions or none in our tests, it missed measured formation enthalpies by 0.05 eV per atom and volumes by 1.5% on average. Its competing phases and elements may have used any of our builds. Put on one zero, their energies agreed within 0.13 meV per atom in nine of ten, but about one magnetic run in fifty ended in another state."}, "notes": ["A learned potential took the relaxation's first steps, and DFT finished it. No distortion of lower symmetry was looked for, except any that an order of spins or orbitals brings, so the crystal may be unstable against one.", "The values with spin–orbit coupling rest on a further run, with no atom moved. All the others leave it out.", "The hull is built from a list of measured and predicted phases of these elements, in the same method. Most of those were relaxed by a learned potential and then loosely by DFT, which in a few left the potential's cell as it was.", "In our tests the cohesive energies of 22 transition metals missed by 0.4 eV per atom on average, and a compound carries its elements' errors in proportion.", "The states at the Fermi level are averaged over about 0.1 eV.", "Our list of phases has no other structure of this formula, so none was compared.", "r²SCAN puts grey tin, the reference for Sn, about 0.1 eV per atom too far below white tin, the metal (against the real difference in Mehl et al., arXiv:2010.07168). So a metal's formation energy can be about 0.1 eV too high for each Sn atom, as our fit to measured intermetallics also finds, with a wide scatter. That changes its energy above the hull only where elemental Sn is a competing phase."], "values": {"formation_energy_eV_per_atom": -0.833, "energy_above_hull_meV_per_atom": 26, "cohesive_energy_eV_per_atom": 5.44, "band_gap_eV": 0.0, "states_at_fermi_level_per_eV_per_atom": 0.5, "unenhanced_sommerfeld_coefficient_mJ_per_K2_per_mol_of_atoms": 1.17, "density_g_per_cm3": 5.1, "volume_Å3_per_atom": 20.17, "magnetic_order": "none", "formation_energy_with_spin_orbit_eV_per_atom": -0.833, "band_gap_with_spin_orbit_eV": 0.0, "states_at_fermi_level_with_spin_orbit_per_eV_per_atom": 0.5, "dimensions_of_bonding": 3, "is_polar": false, "nearest_neighbours_Å": {"Sc–C": 2.28, "Y–C": 2.42, "Y–Sn": 3.23}, "neighbours": {"Y": "2 C at 2.42 Å (180° apart), 4 Sn at 3.23 Å and 8 Sc at 3.33 Å", "Sc": "2 C at 2.28 Å (180° apart), 4 Sc at 3.23 Å, 4 Y at 3.33 Å and 4 Sn at 3.33 Å", "Sn": "4 Y at 3.23 Å and 8 Sc at 3.33 Å [cuboctahedron]", "C": "4 Sc at 2.28 Å and 2 Y at 2.42 Å [CSc₄Y₂ octahedron]"}, "lowest_mixture_of_other_formulas": [{"formula": "Sc3SnC", "space_group": "Pm-3m", "share_of_atoms": 0.667, "formation_energy_eV_per_atom": -0.898, "structure_is_from": "the Materials Project"}, {"formula": "Y3SnC", "space_group": "Pm-3m", "share_of_atoms": 0.333, "formation_energy_eV_per_atom": -0.78, "structure_is_from": "the Materials Project"}], "energy_above_that_mixture_meV_per_atom": 26}, "structure": {"cell": {"a": 4.565, "c": 4.841}, "sites": [["Y", "1a", 0, 0, 0], ["Sc", "2e", 0, 0.5, 0.5], ["Sn", "1c", 0.5, 0.5, 0], ["C", "1b", 0, 0, 0.5]], "relaxed_in": "r²SCAN", "before_relaxation": {"source": "a calculated one from the Alexandria database", "space_group": "P4/mmm", "cell": {"a": 4.577, "c": 4.853}, "sites": [["Y", "1a", 0, 0, 0], ["Sc", "2e", 0, 0.5, 0.5], ["Sn", "1c", 0.5, 0.5, 0], ["C", "1b", 0, 0, 0.5]]}}, "notes_on_the_results": {"notes": ["The formation energy is relative to hcp Y (ferromagnetic in r²SCAN, unlike the real metal; the moments lower that metal by about 40 meV per Y atom), hcp Sc (ferromagnetic in r²SCAN, unlike the real metal; the moments lower that metal by about 40 meV per Sc atom), grey Sn and graphite.", "No lower state came from starting with parallel or opposed spins."]}, "run_times": {"relaxation_and_ground_state": ["The learned potential PET-MAD, first guess at the structure, which DFT may not use (5 atoms): 13 s on 4 vCPUs (AMD EPYC).", "r²SCAN single point, 13 runs: from 6 s (5 atoms, 320 k-points, light settings) to 20 s (10 atoms, 160 k-points, spin-polarised, light settings) on 4 vCPUs (AMD EPYC), summing to 2.6 min.", "r²SCAN relaxation (5 atoms, 360 k-points, 4 steps): 10 s on 4 vCPUs (AMD EPYC).", "r²SCAN single point with band energies (5 atoms, 432 k-points, bands at 209 k-points): 15 s on 4 vCPUs (AMD EPYC).", "r²SCAN single point with density of states (5 atoms, 216 k-points, 1,728-point k-mesh for the density of states): 15 s on 4 vCPUs (AMD EPYC).", "r²SCAN+SOC single point with density of states (5 atoms, 216 k-points, 1,728-point k-mesh for the density of states): 12 s on 16 vCPUs (AMD EPYC).", "Together these used 17 vCPU-minutes."]}}